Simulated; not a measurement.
{"formula": "SnSeS", "space_group": "P6_3mc", "property": "one free layer's structure and bands, and the energy to peel it off the crystal", "method": {"name": "r²SCAN+rVV10, with HSE06 for the gap that is marked so", "program": "dft", "known_error": "In our tests its exfoliation energies lay within the wide scatter of measurements for three crystals and 35% under the one measurement for a fourth, the gaps of 11 monolayers were on average a fifth narrower than tunnelling spectra give on a substrate (which itself narrows them), and the ionisation energies of three dichalcogenides were within 0.15 eV of the usual values on a substrate, so that with the narrow gaps their affinities came out 0.4 to 0.6 eV too large, while wide-gap BN's ionisation energy was 1.5 eV too small. Those tests were all without HSE06."}, "notes": ["A layer's two faces differ, and the crystal's layers all point one way, so the free layer's energy includes that of the field across it, which the crystal lacks.", "The layer is polar, so its ionisation energies and affinities are for its lower face and then its upper one, by the heights in its structure.", "The layer's other figures leave out spin–orbit coupling.", "The shortest contact between the crystal's layers is Se–S.", "The layer was relaxed with about 14 Å of vacuum between its images, keeping its symmetry, and wasn't tested for distortions or unstable vibrations. Its cell is converged to about 0.3% by its stress, with any steps made between relaxations in fixed cells.", "The space group and the ground state are the bulk crystal's, as are the sizes of the errors in the later notes, though their warnings about the method hold for the layer too.", "The remaining notes are on the crystal's structure and ground state.", "With spin–orbit coupling a gap in r²SCAN+rVV10 is usually too narrow, so it needn't be nearer the real one than the gap without."], "caution": "Some of these results are doubtful; see the notes after them.", "values": {"exfoliation_energy_meV_per_Å2": 16.9, "exfoliation_energy_meV_per_atom": 68, "layer_band_gap_eV": 1.31, "layer_gap_is_direct": false, "layer_least_direct_gap_eV": 1.74, "layer_valence_top_at": "Γ", "layer_conduction_bottom_at": "M", "layer_band_gap_hse06_eV": 1.73, "layer_band_gap_with_spin_orbit_eV": 1.18, "layer_ionisation_energy_eV": [6.68, 6.37], "layer_electron_affinity_eV": [5.37, 5.07], "layer_step_in_vacuum_level_eV": 0.3, "layer_magnetic_order": "none", "layer_thickness_between_outermost_nuclei_Å": 3.04, "layer_strain_when_freed_percent": -0.2, "layer_spacing_in_the_crystal_Å": 6.08, "shortest_contact_between_layers_Å": 3.73}, "structure": {"free_layer": {"layer_group_in_its_standard_setting": "p3m1", "cell": {"a": 3.737, "b": 3.737, "gamma": 120.0}, "columns": ["element", "x", "y", "height_Å"], "atoms": [["Sn", 0.6667, 0.3333, -0.076], ["Se", 0.0, 0.0, 1.52], ["S", 0.3333, 0.6667, -1.52]], "relaxed_in": "r²SCAN+rVV10"}, "bulk_crystal": {"cell": {"a": 3.745, "c": 12.157}, "sites": [["Sn", "2b", "1/3", "2/3", 0], ["Se", "2a", 0, 0, 0.131], ["S", "2b", "1/3", "2/3", 0.3809]], "relaxed_in": "r²SCAN+rVV10", "starting_structure": "a calculated one from the Open Quantum Materials Database"}}, "ground_state": {"method": "r²SCAN+rVV10", "program": "dft", "energy_above_hull_meV_per_atom": 13, "magnetic_order": "none"}, "notes_on_the_results": {"notes": ["Where the edges lie is less sure than the gap, since other valleys may come close.", "In HSE06, by the DFT code, at the same positions and without spin–orbit coupling or a dipole correction, the layer's gap is 1.73 eV, indirect by 0.47 eV. The crystal's gap in HSE06 is 1.45 eV.", "In the DFT code's r²SCAN+rVV10, with no dipole correction, the layer's gap is 1.18 eV with spin–orbit coupling and 1.31 eV without.", "The remaining notes are on the crystal's structure and ground state.", "Another structure of this formula, one from OQMD in space group Pmn2_1, lies 8 meV per atom below the crystal.", "At its size, the gap in r²SCAN+rVV10 is typically 20 to 40% too narrow, by our tests, and can be under half the real one."]}, "run_times": {"this_property": ["r²SCAN+rVV10 single point, 7 runs: from 6 s (3 atoms, 36 k-points, cell with vacuum) to 10 s (6 atoms, 108 k-points) on 4 vCPUs (AMD EPYC), summing to 49 s.", "r²SCAN+rVV10 relaxation in a fixed cell, 3 runs (3 atoms, 36 k-points, cell with vacuum): from 7 s (6 steps) to 8 s (4 steps) on 4 vCPUs (AMD EPYC), summing to 22 s.", "r²SCAN+rVV10 single point with band energies, 4 runs (3 atoms, 36 k-points, cell with vacuum): from 6 s to 9 s (both of those: bands at 8 k-points) on 4 vCPUs (AMD EPYC), summing to 32 s.", "HSE06 single point with band energies, 2 runs: 13 s (3 atoms, 98 k-points, bands at 1 k-point, cell with vacuum) and 23 s (6 atoms, 147 k-points, bands at 4 k-points) on 16 vCPUs (AMD EPYC).", "r²SCAN+rVV10+SOC single point with band energies (3 atoms, 36 k-points, bands at 10 k-points, cell with vacuum): 10 s on 4 vCPUs (AMD EPYC).", "r²SCAN+rVV10+SOC single point with band energies (3 atoms, 36 k-points, with a search for the band edges over many further k-points, cell with vacuum): 9 s on 16 vCPUs (AMD EPYC).", "Together these used 20 vCPU-minutes."]}}